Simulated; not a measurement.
{"formula": "TlSe", "space_group": "I4/mcm", "property": "relaxed structure and ground state", "method": {"name": "r²SCAN0", "program": "dft", "in_general": "The crystal is relaxed with density functional theory in a plane-wave PAW code, using r²SCAN0, a hybrid of r²SCAN with a quarter of exact exchange, with spin. DFT starts from a learned potential's guess (PET-MAD or PET-OMat) where that lies near the starting structure, and from the starting structure too where the guess goes far. A few collinear magnetic orders are tried wherever a moment survives, and the relaxation keeps the starting symmetry unless such an order lowers it. All this is at 0 K, for perfectly ordered crystals, without zero-point energy, spin–orbit coupling, a Hubbard U or long-range dispersion forces. Here r²SCAN relaxes each crystal first and searches its magnetic orders. r²SCAN0 then relaxes it again on a coarser k-mesh, and its energy is corrected to the usual mesh by the change that r²SCAN shows between the two. In HSE06, where we tested it, that leaves an error of about 2 meV per atom in an insulator, and up to 20 in a metal. Where both functionals give a crystal no moments and a gap of over 0.15 eV, and r²SCAN shows that the coarser mesh displaces its structure, that is corrected in the same way.", "caveats": ["Spin–orbit coupling, which is left out, may narrow this gap. In our tests on 202 insulators with thallium, pooled over methods from PBE and r²SCAN to hybrids and G₀W₀, it took 0.15 eV off the gap in the median, and up to 1.0."]}, "values": {"volume_Å3_per_atom": 29.09, "density_g_per_cm3": 8.09, "formation_energy_eV_per_atom": -0.427, "band_gap_eV": 1.63, "least_direct_gap_eV": 2.12, "magnetic_order": "none"}, "structure": {"cell": {"a": 8.132, "c": 7.04}, "sites": [["Tl", "4a", 0, 0, 0.25], ["Tl", "4b", 0, 0.5, 0.25], ["Se", "8h", 0.1743, 0.6743, 0]], "relaxed_in": "r²SCAN0", "starting_structure": "a measured one from the Crystallography Open Database", "before_relaxation": {"space_group": "I4/mcm", "cell": {"a": 8.02, "c": 6.971}, "sites": [["Tl", "4a", 0, 0, 0.25], ["Tl", "4b", 0, 0.5, 0.25], ["Se", "8h", 0.1784, 0.6784, 0]]}}, "measured": ["Measured at an unlisted temperature: a = 8.020 Å and c = 6.971 Å (Bradtmöller et al., Zeitschrift für anorganische und allgemeine Chemie 620, 1073, 1994; COD 1523293). The relaxed volume is 3.8% larger. In the measured cell, the relaxed fractional coordinates put every atom within 0.05 Å of its measured place."], "notes_on_the_results": {"notes": ["Relaxed TlSe: space group I4/mcm, 8 atoms in the primitive cell, 29.09 Å³ per atom, 8.09 g/cm³", "Neighbours: Tl1 has 8 Se at 3.48 Å and 2 Tl at 3.52 Å [TlSe₈ square antiprism]. Tl2 has 4 Se at 2.67 Å [TlSe₄ tetrahedron, angles 97 to 116°]. Se has 6 Tl (2 at 2.67 and 4 at 3.48 Å, the nearest two 83° apart).", "Formation energy: −0.427 eV per atom, from hcp Tl (space group P6_3/mmc) and trigonal Se (space group P3_121).", "Magnetism: no moments.", "r²SCAN had relaxed the crystal to 29.38 Å³ per atom.", "Band gap (r²SCAN0): 1.63 eV, indirect, from the zone-boundary point k = (1, 0, 0) to a point near k = (0.5, 0.5, 0.26). The least direct gap is 2.12 eV, at a point near k = (1, 0, 0.12). Spin–orbit coupling, which is left out, may narrow this gap. In our tests on 202 insulators with thallium, pooled over methods from PBE and r²SCAN to hybrids and G₀W₀, it took 0.15 eV off the gap in the median, and up to 1.0. On this structure r²SCAN's gap is 0.52 eV, and its least direct gap is 1.02 eV. Here k is in the reciprocal axes of the conventional cell."]}, "run_times": {"this_calculation": ["r²SCAN single point, 5 runs (8 atoms): from 4 s (45 k-points, light settings) to 32 s (45 k-points, spin-polarised) on 4 vCPUs, summing to 56 s.", "r²SCAN relaxation, 2 runs (8 atoms): 25 s (72 k-points, 5 steps) and 35 s (192 k-points, 4 steps) on 4 vCPUs (AMD EPYC).", "r²SCAN0 relaxation (8 atoms, 32 k-points, 5 steps): 2.0 min on 16 vCPUs (Intel Xeon).", "r²SCAN single point with band energies, 6 runs (8 atoms, 5×5×5 k-mesh): from 5 s (bands at 10 k-points) to 12 s (bands at 60 k-points) on 4 vCPUs (AMD EPYC), summing to 39 s.", "r²SCAN0 single point (8 atoms, 4×4×4 k-mesh): 34 s on 16 vCPUs (AMD EPYC).", "r²SCAN0 single point with band energies (8 atoms, 4×4×4 k-mesh, bands at 4 k-points): 80 s on 16 vCPUs (AMD EPYC).", "Together these used 74 vCPU-minutes."]}}